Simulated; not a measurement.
{"formula": "Ru2MnGa", "space_group": "Fm-3m", "property": "relaxed structure and ground state", "method": {"name": "vdW-DF3-opt2", "program": "VASP 6.6.1", "in_general": "The crystal is relaxed with density functional theory in VASP, a plane-wave PAW code, using vdW-DF3-opt2, a nonlocal van der Waals functional, with spin. DFT starts from a learned potential's guess (PET-MAD or PET-OMat) where that lies near the starting structure, and from the starting structure too where the guess goes far. A few collinear magnetic orders are tried wherever a moment survives, and the relaxation keeps the starting symmetry unless such an order lowers it. All this is at 0 K, for perfectly ordered crystals, without zero-point energy, spin–orbit coupling or a Hubbard U. VASP gives the energies, forces and stresses, and our own optimiser moves the atoms and the cell, with the stress corrected for the finite cutoff.", "caveats": ["This functional's exchange is a GGA's, which makes a magnetic insulator's gap far too narrow, or closes it. In our test rev-vdW-DF2 gave NiCl₂ 1.0 eV, where HSE06 gave 4.2."]}, "notes": ["This functional's exchange is a GGA's, which makes a magnetic insulator's gap far too narrow, or closes it. In our test rev-vdW-DF2 gave NiCl₂ 1.0 eV, where HSE06 gave 4.2."], "structure": {"cell": {"a": 5.949}, "sites": [["Ru", "8c", 0.25, 0.25, 0.25], ["Mn", "4a", 0, 0, 0], ["Ga", "4b", 0.5, 0.5, 0.5]], "relaxed_in": "vdW-DF3-opt2", "starting_structure": "a calculated one from the Materials Cloud three-dimensional crystals database, as copied in the data set Massive Atomic Diversity", "before_relaxation": {"space_group": "Fm-3m", "cell": {"a": 5.913}, "sites": [["Ru", "8c", 0.25, 0.25, 0.25], ["Mn", "4a", 0, 0, 0], ["Ga", "4b", 0.5, 0.5, 0.5]]}}, "values": {"volume_Å3_per_atom": 13.16, "density_g_per_cm3": 10.31, "formation_energy_eV_per_atom": -0.222, "band_gap_eV": 0.0, "magnetic_order": "antiferromagnetic", "net_spin_moment_μB_per_formula_unit": 0.0, "largest_atomic_spin_moment_μB": 2.52}, "notes_on_the_results": {"notes": ["Relaxed Ru₂MnGa: space group Fm-3m, 4 atoms in the primitive cell, 13.16 Å³ per atom, 10.31 g/cm³", "Neighbours: Ru has 4 Mn at 2.58 Å, 4 Ga at 2.58 Å and 6 Ru at 2.97 Å. Mn has 8 Ru at 2.58 Å and 6 Ga at 2.97 Å. Ga has 8 Ru at 2.58 Å and 6 Mn at 2.97 Å.", "Formation energy: −0.222 eV per atom, from hcp Ru (space group P6_3/mmc), antiferromagnetic fcc Mn (space group Fm-3m, not its usual form) and α-Ga (space group Cmce).", "Magnetism: antiferromagnetic, with no net moment. Spins are opposed in half of the Mn–Mn pairs at 4.21 Å and in all at 5.95 Å. The spins form alternating (111) layers, 3.4 Å apart. The moments within atomic spheres, whose radii are about 0.4 of each atom's shortest bond and so grow with it, are Mn ±2.52 μB.", "This is the lowest state found from eight collinear starts. On the structure relaxed from parallel spins, rougher runs with fewer k-points give the states these energies in meV per Mn, by the share of Mn–Mn pairs that are opposed: this order (half at 4.21 Å and all at 5.95 Å), −40; 2/3 at 4.21 Å and 1/3 at 5.95 Å, −25; 2/3 at 4.21 Å and none at 5.95 Å, −18.9; parallel, 0. With each relaxed and with the full k-points, this state lies 40 meV per Mn below parallel spins. The list leaves out the state without moments, which lies at +853.", "Band gap (vdW-DF3-opt2): none, so it is a metal. The density of states at the Fermi level, averaged over about 0.1 eV, is 0.37 per eV per atom."]}, "run_times": {"this_calculation": ["VASP, vdW-DF3-opt2 single point, 13 runs: from 18 s (4 atoms, 432 k-points, light settings) to 3.5 min (8 atoms, 500 k-points, spin-polarised) on 16 vCPUs, summing to 14 min.", "VASP, vdW-DF3-opt2 single point (16 atoms, 128 k-points, spin-polarised, light settings): 3.2 min on 32 vCPUs (Intel Xeon).", "The learned potential PET-OMat, finite-difference Hessian to precondition DFT's relaxation, 3 runs: from 9 s (8 atoms) to 14 s (4 atoms) on 4 vCPUs (AMD EPYC), summing to 35 s.", "VASP, vdW-DF3-opt2 relaxation, 3 runs (spin-polarised): from 70 s (4 atoms, 7×7×7 k-mesh, 2 steps) to 9.9 min (8 atoms, 500 k-points, 3 steps) on 16 vCPUs, summing to 14 min.", "VASP, vdW-DF3-opt2 single point with band energies (8 atoms, 500 k-points, bands at 150 k-points, spin-polarised): 7.5 min on 16 vCPUs (AMD EPYC).", "Together these used 11 vCPU-hours."]}}